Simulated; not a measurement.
{"formula": "NiPt2", "space_group": "P2_1/c", "property": "relaxed structure and formation energy", "method": {"name": "r²SCAN", "program": "our DFT code", "known_error": "On magnetic metals in our tests, it missed measured formation enthalpies by 0.08 eV per atom and volumes by 2% on average. Its competing phases and elements may have used any of our builds. Put on one zero, their energies agreed within 0.13 meV per atom in nine of ten, but about one magnetic run in fifty ended in another state."}, "notes": ["A learned potential took the relaxation's first steps, and DFT finished it. No distortion of lower symmetry was looked for, except any that an order of spins or orbitals brings, so the crystal may be unstable against one.", "The values with spin–orbit coupling rest on a further run, with no atom moved and the spins started along c. All the others leave it out. In our tests on six compounds, our DFT code and VASP differed by 0.01 eV per atom on average in the coupling's effect on the formation energy.", "The hull is built from a list of measured and predicted phases of these elements, in the same method. Most of those were relaxed by a learned potential and then loosely by DFT, which in a few left the potential's cell as it was.", "In our tests the cohesive energies of 22 transition metals missed by 0.4 eV per atom on average, and a compound carries its elements' errors in proportion.", "The states at the Fermi level are averaged over about 0.1 eV.", "A label such as Pt1 counts that element's sites, in the structure's order.", "The formation energy is relative to ferromagnetic fcc Ni and fcc Pt.", "r²SCAN can give a metal moments that are too large, or that the real one lacks, and can choose the wrong order."], "structure": {"cell": {"a": 6.576, "b": 5.401, "c": 4.744, "beta": 90.73}, "sites": [["Ni", "4e", 0.1658, 0.1256, 0.4205], ["Pt", "4e", 0.1526, 0.6285, 0.4023], ["Pt", "4e", 0.4984, 0.1247, 0.7458]], "relaxed_in": "r²SCAN", "before_relaxation": {"source": "a calculated one from the Alexandria database", "space_group": "P2_1/c", "cell": {"a": 6.631, "b": 5.465, "c": 4.75, "beta": 90.53}, "sites": [["Ni", "4e", 0.1638, 0.1246, 0.4191], ["Pt", "4e", 0.1564, 0.6251, 0.4067], ["Pt", "4e", 0.496, 0.1264, 0.7467]]}}, "values": {"formation_energy_eV_per_atom": -0.086, "energy_above_hull_meV_per_atom": 39, "cohesive_energy_eV_per_atom": 5.42, "band_gap_eV": 0.0, "states_at_fermi_level_per_eV_per_atom": 0.85, "unenhanced_sommerfeld_coefficient_mJ_per_K2_per_mol_of_atoms": 2.0, "density_g_per_cm3": 17.7, "volume_Å3_per_atom": 14.04, "magnetic_order": "ferromagnetic", "kind_of_order_is_decided_in_this_method": true, "net_moment_μB_per_formula_unit": 1.62, "formation_energy_with_spin_orbit_eV_per_atom": -0.074, "band_gap_with_spin_orbit_eV": 0.0, "states_at_fermi_level_with_spin_orbit_per_eV_per_atom": 0.92, "dimensions_of_bonding": 3, "is_polar": false, "nearest_neighbours_Å": {"Ni–Pt": 2.58}, "neighbours": {"Ni": "9 Pt at 2.58 to 2.82 Å and 3 Ni (1 at 2.68 and 2 at 2.73 Å) [cuboctahedron]", "Pt1": "6 Ni at 2.58 to 2.82 Å and 6 Pt at 2.62 to 2.82 Å [cuboctahedron]", "Pt2": "3 Ni (1 at 2.66 and 2 at 2.71 Å) and 9 Pt at 2.69 to 2.82 Å [cuboctahedron]"}, "lowest_mixture_of_other_formulas": [{"formula": "Ni3Pt5", "space_group": "P4/mmm", "share_of_atoms": 0.727, "formation_energy_eV_per_atom": -0.125, "structure_is_from": "Alexandria"}, {"formula": "Ni2Pt7", "space_group": "P-31m", "share_of_atoms": 0.273, "formation_energy_eV_per_atom": -0.093, "structure_is_from": "Alexandria"}], "energy_above_that_mixture_meV_per_atom": 31}, "notes_on_the_results": {"notes": ["The crystal lies 39 meV per atom above another structure of this formula, one from Alexandria in space group I4/mmm. That structure has a formation energy of −0.125 eV per atom and 13.9 Å³ per atom, and is listed with 3 atoms in its primitive cell. On its own mesh of k-points, that structure's gap is zero in r²SCAN."]}, "run_times": {"relaxation_and_ground_state": ["The learned potential PET-OMat, first guess at the structure, which DFT may not use (12 atoms): 9 s on 4 vCPUs (Intel Xeon).", "Our DFT code, r²SCAN single point, 2 runs (12 atoms): 20 s (294 k-points, light settings) and 24 s (60 k-points, spin-polarised) on 4 vCPUs (Intel Xeon).", "Our DFT code, r²SCAN single point, 24 runs (spin-polarised): from 14 s (12 atoms, 294 k-points, light settings) to 2.8 min (24 atoms, 147 k-points, light settings) on 16 vCPUs, summing to 21 min.", "Our DFT code, r²SCAN relaxation, 7 runs (spin-polarised): from 49 s (12 atoms, 240 k-points, 6 steps) to 3.8 min (24 atoms, 288 k-points, 4 steps) on 16 vCPUs (Intel Xeon), summing to 15 min.", "Our DFT code, r²SCAN single point with band energies (12 atoms, 576 k-points, bands at 344 k-points, spin-polarised): 84 s on 16 vCPUs (Intel Xeon).", "Our DFT code, r²SCAN single point with density of states (12 atoms, 108 k-points, 864-point k-mesh for the density of states, spin-polarised): 37 s on 16 vCPUs (Intel Xeon).", "Our DFT code, r²SCAN+SOC single point with density of states (12 atoms, 108 k-points, 864-point k-mesh for the density of states): 3.1 min on 16 vCPUs (Intel Xeon).", "Together these used 11 vCPU-hours."]}}